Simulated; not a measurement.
{"formula": "K6Yb3P5S20", "space_group": "C2/c", "property": "a calculation that gave no result", "of": "relaxed structure and ground state", "method": {"name": "HSE06+D3", "program": "dft", "in_general": "The crystal is relaxed with density functional theory in a plane-wave PAW code, using HSE06+D3, with spin. That is HSE06, a hybrid functional with a quarter of exact exchange at short range, with the D3(BJ) correction for dispersion forces. DFT starts from a learned potential's guess (PET-MAD or PET-OMat) where that lies near the starting structure, and from the starting structure too where the guess goes far. A few collinear magnetic orders are tried wherever a moment survives, and the relaxation keeps the starting symmetry unless such an order lowers it. All this is at 0 K, for perfectly ordered crystals, without zero-point energy, spin–orbit coupling or a Hubbard U. Here r²SCAN+rVV10 relaxes each crystal first and searches its magnetic orders. HSE06+D3 then relaxes it again on a coarser k-mesh, and its energy is corrected to the usual mesh by the change that r²SCAN+rVV10 shows between the two. That leaves an error of about 2 meV per atom in an insulator, and up to 20 in a metal. Where both functionals give a crystal no moments and a gap of over 0.15 eV, and r²SCAN+rVV10 shows that the coarser mesh displaces its structure, that is corrected in the same way. D3's coefficients go by a smooth count of each atom's neighbours, in which each is weighed by its distance against the two covalent radii. That can be far from the usual coordination number, which therefore doesn't show whether they are steady. In many salts of Tl⁺, In⁺, Ge²⁺ and Mo⁶⁺ the count falls enough, as the cell swells, for the coefficients to grow. That can give a false, swollen minimum, as in rock-salt TlCl, where Tl's six bonds count as fewer than three. Its volume comes out 19% above r²SCAN+rVV10's. A ground state's report says so where that may have happened."}, "notes": ["Its times may leave out other runs that it had begun."], "structure": {"relaxed_in": null, "starting_structure": "a measured one from the Crystallography Open Database", "before_relaxation": {"space_group": "C2/c", "cell": {"a": 27.12, "b": 12.551, "c": 25.193, "beta": 118.94}, "sites": [["K", "8f", 0.0308, 0.1786, 0.0217], ["K", "8f", 0.0686, 0.2107, 0.2303], ["K", "8f", 0.0722, 0.2054, 0.732], ["K", "8f", 0.1682, 0.3326, 0.577], ["K", "8f", 0.1779, 0.4018, 0.3624], ["K", "8f", 0.2178, 0.2899, 0.0736], ["Yb", "8f", 0.0141, 0.4903, 0.8775], ["Yb", "8f", 0.125, 0.0062, 0.4374], ["Yb", "8f", 0.2327, 0.0302, 0.2434], ["P", "8f", 0.0674, 0.2624, 0.4078], ["P", "8f", 0.0831, 0.2621, 0.9056], ["P", "8f", 0.1267, 0.4623, 0.69], ["P", "8f", 0.1697, 0.0006, 0.5947], ["P", "8f", 0.1773, 0.0278, 0.3362], ["S", "8f", 0.021, 0.1267, 0.3848], ["S", "8f", 0.0341, 0.1338, 0.8969], ["S", "8f", 0.0454, 0.356, 0.4604], ["S", "8f", 0.0503, 0.3509, 0.332], ["S", "8f", 0.0505, 0.3483, 0.8263], ["S", "8f", 0.0679, 0.3733, 0.6204], ["S", "8f", 0.0821, 0.4445, 0.2177], ["S", "8f", 0.0863, 0.3658, 0.9706], ["S", "8f", 0.0935, 0.0479, 0.5278], ["S", "8f", 0.0951, 0.0302, 0.3158], ["S", "8f", 0.1503, 0.2248, 0.4515], ["S", "8f", 0.1599, 0.2024, 0.9277], ["S", "8f", 0.163, 0.1311, 0.1393], ["S", "8f", 0.1736, 0.4496, 0.1634], ["S", "8f", 0.1819, 0.3695, 0.7601], ["S", "8f", 0.1911, 0.1003, 0.7954], ["S", "8f", 0.1958, 0.1628, 0.3013], ["S", "8f", 0.2087, 0.1166, 0.6585], ["S", "8f", 0.2154, 0.0325, 0.0523], ["S", "8f", 0.2264, 0.0249, 0.4279]]}}, "notes_on_the_results": {"notes": ["For this cell, the hybrid's levels need more than 48 GiB of memory, and no run with more gave a result here."]}, "run_times": {"this_calculation": ["The learned potential PET-MAD, first guess at the structure, which DFT may not use (136 atoms): 44 s on 4 vCPUs (AMD EPYC).", "r²SCAN+rVV10 single point, with its SCF unconverged, 58 runs (136 atoms, spin-polarised): from 12 min to 82 min (both of those: 4 k-points, light settings) on 16 vCPUs, summing to 27 h.", "r²SCAN+rVV10 single point, with its SCF unconverged, 6 runs (136 atoms, spin-polarised): from 22 min (12 k-points) to 2.2 h (24 k-points) on 32 vCPUs, summing to 6.6 h.", "r²SCAN+rVV10 single point, 62 runs (136 atoms, spin-polarised): from 39 min (4 k-points, light settings) to 20 h (12 k-points) on 32 vCPUs, summing to 146 h.", "r²SCAN+rVV10 single point, 3 runs (136 atoms, 4 k-points, light settings): from 2.6 min to 34 min (spin-polarised) on 16 vCPUs, summing to 51 min.", "r²SCAN+rVV10 relaxation, with its SCF unconverged (136 atoms, 12 k-points, spin-polarised): 36 min on 32 vCPUs (Intel Xeon).", "r²SCAN+rVV10 relaxation, with its SCF unconverged (136 atoms, 3 k-points, spin-polarised): 23 min on 16 vCPUs (AMD EPYC).", "r²SCAN+rVV10 relaxation, 2 runs (136 atoms, spin-polarised): 1.7 h (3 k-points, 6 steps) and 7.9 h (12 k-points, 8 steps) on 32 vCPUs (AMD EPYC).", "r²SCAN+rVV10 single point, out of memory, 2 runs (136 atoms, 24 k-points, spin-polarised): 4 to 6 s each on 32 vCPUs (Intel Xeon).", "HSE06+D3 single point, 2 runs (136 atoms, 3 k-points, spin-polarised): 9.3 to 9.7 h each on 32 vCPUs (AMD EPYC).", "The DFT code, check of an input that wasn't run, unfinished, 2 runs: 2.6 to 3.7 min each on 32 vCPUs (Intel Xeon).", "Together these used 6282 vCPU-hours."]}}